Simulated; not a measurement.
{"material": "amorphous SiO₂/largely crystalline HfO₂ with an oxide layer of 50% Lu and 50% Sc", "family": "dipole layers between amorphous silica and largely crystalline hafnia", "design": {"dopant": "Sc", "codopant": "Lu", "share": 50}, "added_cations_1e14_per_cm2": {"Lu": 3.63, "Sc": 3.63}, "method": "Learned potentials made this structure. NEP89 quenched the two films, and PET-MAD relaxed them, and then, with every mass set to 25 u, melted the middle of the stack at 5000 K, held it at 3200 K for 4.5 ps, cooled it to 1400 K in 9 ps and then to 100 K, and relaxed it. r²SCAN at 500 eV (PAW, Γ point, dipole correction) then relaxed it for up to 12 steps, towards 0.12 eV/Å. Atoms tagged 0 stayed where the potentials put them, and those tagged 2 moved as one body. The undoped stacks' and crystalline oxides' values were calculated beforehand in the DFT code, with the same PAW files. A threshold shift is the vacuum step of a blank, which is the same stack with a layer of HfO₂, less this stack's.", "check_against_measurements": "This method missed its check: for six elements, differences between mean shifts were 0.32 V off, where 0.25 was allowed and predicting no change gives 0.44. That supports a large change's direction, and not its size. The other quantities are unchecked. No measured shift was compared for Lu. Measured with Sc alone, in other stacks: −0.05 V for a whole film of its oxide, with fixed charge taken out (Adachi et al., ECS Transactions 11(4), 157, 2007).", "limits": "There is no silicon channel, gate metal or fixed charge, and the layer was put at the interface by hand. The potentials have no explicit long-range electrostatics. PET-MAD's energies favour large dipoles more than r²SCAN's do, so it probably exaggerates differences between layers. The slab's free faces can set its gap. The melt's height is fixed by an assumed volume for each oxide, which the added thickness mostly repeats.", "note": "This is one small glass. Its step scatters from glass to glass by 0.6 to 1.2 V, depending on the layer, so only the mean of many is a prediction. A state's shares are as the DFT code divides it among the atoms, and another division would give other shares.", "zero_of_the_shifts": "The blank only adds HfO₂ to HfO₂, which should shift nothing, yet its vacuum step lies 0.26 ± 0.05 V from that of the stack with no layer, for an unknown cause. So the zero of these shifts is unsure by about that much, and those from the blank were mostly more negative than the measured ones. This layer's mean shift is negative from the blank and positive from the stack with no layer, so the calculation doesn't show which way it moves a threshold.", "threshold_shift_of_all_cells_V": {"mean": -0.151, "standard_error": 0.079, "cells": 128, "mean_from_the_stack_with_no_layer": 0.113}, "r2SCAN": {"vacuum_step_hafnia_less_silica_eV": -0.603, "slab_gap_eV": 4.086, "highest_filled_state_shares": {"Si": 0.0, "O": 0.88, "Hf": 0.02, "Lu": 0.09, "Sc": 0.01}, "lowest_empty_state_shares": {"Si": 0.03, "O": 0.21, "Hf": 0.0, "Lu": 0.01, "Sc": 0.75}, "threshold_shift_V": -1.48, "largest_force_left_eV_per_angstrom": 0.09, "dopants": {"Lu": {"effective_coordination_number": 4.87, "oxygen_bond_angstrom": 2.163, "share_of_its_oxygens_on_Si": 0.67, "share_of_its_oxygens_on_Hf": 0.33}, "Sc": {"effective_coordination_number": 4.3, "oxygen_bond_angstrom": 2.042, "share_of_its_oxygens_on_Si": 0.53, "share_of_its_oxygens_on_Hf": 0.42}}, "Si_O_Si_bridges": 40, "oxygens_on_one_Si": 16, "O_O_bonds": 0}, "structure_from_the_learned_potentials": {"cell_angstrom": [10.5, 10.5, 29.0], "elements": "Si Si Si O O Si O Si O O O O O Si O Si O Si O O O Si O O Si O O O O O Si Si Si O Si Si O Si O O O O Si O Si O O O O O Si Si O O O Si Si O O O Si O O Si O O O O O O O O Hf O O O Hf O O O O O O O O O O O Hf Hf O O O O Hf O Hf Hf Hf Hf Hf O O O O Hf O Hf O Hf Hf O O O O Hf O O Hf O Hf Hf Hf O O Hf Hf O Hf Hf O O O O Hf O O O O O O O O O Lu O Lu O Sc O O O O O O O O Sc Sc Sc Lu O Lu O", "tags": "10000010011110101010001000001111110011000001101000111111111011110110100012221221221222211111122111212121121212221121112221122111221221211122122111111111111111111111", "positions_angstrom": [[6.458, 4.566, 14.099], [4.351, 6.326, 8.872], [2.448, 8.462, 8.024], [2.838, 4.144, 6.184], [7.627, 9.33, 5.326], [5.653, 1.527, 7.773], [4.995, 0.841, 9.107], [7.677, 0.293, 6.02], [6.146, 0.677, 6.454], [1.667, 3.915, 10.626], [8.91, 9.882, 14.447], [3.828, 6.471, 10.402], [5.221, 4.544, 13.114], [7.079, 5.138, 6.126], [6.078, 9.242, 9.807], [1.261, 4.443, 6.433], [0.546, 1.911, 11.584], [0.442, 7.311, 6.374], [3.797, 9.126, 10.863], [1.574, 8.473, 6.64], [0.241, 3.421, 5.632], [9.214, 2.897, 5.949], [8.465, 2.003, 12.1], [8.537, 1.519, 5.289], [8.112, 7.9, 5.956], [5.745, 7.101, 8.714], [7.882, 7.853, 7.577], [10.353, 6.924, 7.825], [9.554, 4.062, 9.974], [9.938, 10.267, 11.873], [0.228, 7.426, 9.343], [9.38, 8.78, 11.718], [6.588, 2.257, 16.211], [0.62, 6.1, 10.117], [7.291, 6.694, 8.566], [4.309, 4.074, 6.862], [0.145, 1.51, 16.296], [6.748, 8.162, 10.837], [3.362, 9.729, 8.372], [4.557, 2.524, 7.174], [8.149, 4.062, 5.564], [8.451, 0.153, 7.438], [8.473, 1.536, 8.306], [9.7, 8.25, 10.249], [4.543, 9.843, 9.56], [7.405, 5.312, 7.718], [1.445, 8.454, 9.268], [3.285, 7.091, 7.938], [7.002, 2.208, 8.376], [9.685, 7.836, 5.522], [4.068, 7.625, 11.56], [9.651, 1.217, 11.249], [7.625, 6.876, 10.147], [2.179, 3.295, 13.247], [8.944, 7.365, 15.355], [9.716, 8.54, 14.525], [5.076, 10.189, 15.195], [9.142, 1.149, 9.726], [1.472, 6.088, 14.45], [4.376, 4.826, 8.297], [1.13, 3.341, 12.058], [5.669, 7.547, 11.835], [10.35, 4.242, 12.626], [0.556, 4.556, 9.612], [0.984, 4.418, 8.053], [0.739, 8.81, 15.037], [5.839, 8.856, 15.732], [9.368, 2.627, 7.546], [9.877, 7.866, 12.974], [7.318, 6.586, 5.391], [1.026, 5.926, 5.796], [5.529, 4.662, 5.936], [1.322, 10.01, 19.581], [3.846, 6.432, 21.888], [6.334, 1.185, 23.647], [3.846, 9.931, 21.89], [6.368, 3.014, 19.46], [6.376, 6.432, 21.69], [1.129, 6.428, 21.711], [3.027, 6.101, 18.925], [6.333, 4.683, 23.645], [3.534, 1.178, 23.708], [7.782, 4.621, 19.493], [8.773, 8.18, 23.711], [1.088, 4.678, 23.667], [6.333, 8.188, 23.64], [9.103, 2.925, 21.896], [9.827, 2.87, 18.378], [6.63, 9.983, 19.511], [3.867, 8.096, 18.334], [3.173, 7.428, 16.572], [5.281, 4.764, 20.037], [10.024, 4.461, 16.22], [6.375, 9.939, 21.686], [2.385, 6.429, 23.291], [7.973, 9.691, 17.849], [1.287, 6.567, 19.67], [9.332, 4.849, 18.117], [10.221, 1.176, 22.191], [9.154, 0.993, 17.679], [7.626, 9.93, 23.275], [10.448, 8.259, 20.069], [1.13, 9.93, 21.71], [5.35, 1.121, 16.293], [0.126, 4.751, 20.013], [2.385, 2.927, 23.29], [6.262, 5.619, 15.296], [10.218, 4.676, 22.193], [5.37, 6.493, 17.833], [7.626, 6.429, 23.278], [2.385, 9.929, 23.291], [9.102, 9.928, 21.894], [7.751, 8.162, 19.861], [1.943, 3.846, 18.164], [6.378, 2.928, 21.688], [0.955, 2.809, 19.613], [4.58, 3.019, 18.319], [7.638, 1.306, 19.174], [7.626, 2.926, 23.277], [3.533, 8.179, 23.707], [4.964, 4.681, 22.171], [3.889, 4.803, 17.694], [6.555, 6.388, 19.557], [1.13, 2.923, 21.709], [3.849, 2.93, 21.892], [9.175, 8.193, 18.453], [3.943, 1.069, 18.17], [5.241, 1.182, 20.005], [4.963, 8.183, 22.169], [4.966, 1.181, 22.171], [2.43, 8.294, 19.818], [1.089, 8.18, 23.668], [8.772, 4.676, 23.709], [7.988, 6.576, 17.833], [10.219, 8.179, 22.193], [6.864, 3.28, 17.406], [0.018, 9.853, 17.931], [2.645, 9.864, 17.941], [1.09, 1.181, 23.668], [8.776, 1.176, 23.709], [5.811, 0.228, 13.877], [9.103, 6.428, 21.899], [3.532, 4.68, 23.706], [5.11, 9.816, 18.228], [9.953, 5.558, 14.441], [7.906, 4.87, 13.375], [7.717, 0.909, 13.887], [5.213, 8.029, 20.031], [6.778, 7.219, 16.213], [3.244, 4.388, 15.887], [7.776, 8.964, 11.778], [0.015, 6.56, 18.118], [7.931, 1.342, 16.052], [3.475, 9.876, 15.079], [2.726, 1.703, 16.673], [10.42, 1.046, 20.051], [3.341, 7.238, 12.93], [2.508, 7.803, 14.793], [1.413, 3.187, 16.337], [8.62, 4.024, 11.693], [1.59, 10.472, 16.182], [2.406, 1.319, 19.552], [3.275, 4.953, 13.826], [6.61, 2.997, 14.739]]}, "structure_after_r2SCAN": {"cell_angstrom": [10.5, 10.5, 29.0], "elements": "Si Si Si O O Si O Si O O O O O Si O Si O Si O O O Si O O Si O O O O O Si Si Si O Si Si O Si O O O O Si O Si O O O O O Si Si O O O Si Si O O O Si O O Si O O O O O O O O Hf O O O Hf O O O O O O O O O O O Hf Hf O O O O Hf O Hf Hf Hf Hf Hf O O O O Hf O Hf O Hf Hf O O O O Hf O O Hf O Hf Hf Hf O O Hf Hf O Hf Hf O O O O Hf O O O O O O O O O Lu O Lu O Sc O O O O O O O O Sc Sc Sc Lu O Lu O", "tags": "10000010011110101010001000001111110011000001101000111111111011110110100012221221221222211111122111212121121212221121112221122111221221211122122111111111111111111111", "positions_angstrom": [[6.333, 4.766, 13.827], [4.351, 6.326, 8.872], [2.448, 8.462, 8.024], [2.838, 4.144, 6.184], [7.627, 9.33, 5.326], [5.653, 1.527, 7.773], [4.972, 0.879, 9.105], [7.677, 0.293, 6.02], [6.146, 0.677, 6.454], [1.651, 3.968, 10.671], [8.805, 10.065, 14.228], [3.83, 6.525, 10.397], [5.115, 4.709, 12.812], [7.079, 5.138, 6.126], [6.066, 9.262, 9.721], [1.261, 4.443, 6.433], [0.552, 1.96, 11.623], [0.442, 7.311, 6.374], [3.812, 9.199, 10.853], [1.574, 8.473, 6.64], [0.241, 3.421, 5.632], [9.214, 2.897, 5.949], [8.455, 2.047, 11.972], [8.537, 1.519, 5.289], [8.112, 7.9, 5.956], [5.745, 7.101, 8.714], [7.882, 7.853, 7.577], [10.353, 6.924, 7.825], [9.552, 4.063, 9.908], [10.03, 10.292, 11.766], [0.224, 7.439, 9.331], [9.364, 8.858, 11.617], [6.46, 2.502, 15.958], [0.586, 6.118, 10.124], [7.291, 6.694, 8.566], [4.309, 4.074, 6.862], [0.029, 1.84, 16.05], [6.75, 8.217, 10.777], [3.362, 9.729, 8.372], [4.557, 2.524, 7.174], [8.149, 4.062, 5.564], [8.451, 0.153, 7.438], [8.473, 1.536, 8.306], [9.663, 8.287, 10.158], [4.538, 9.879, 9.54], [7.405, 5.312, 7.718], [1.458, 8.445, 9.276], [3.285, 7.091, 7.938], [7.002, 2.208, 8.376], [9.685, 7.836, 5.522], [4.089, 7.702, 11.53], [9.687, 1.254, 11.21], [7.626, 6.895, 10.141], [2.022, 3.427, 13.358], [8.787, 7.572, 15.214], [9.59, 8.72, 14.4], [4.926, 10.398, 14.974], [9.206, 1.15, 9.682], [1.368, 6.258, 14.249], [4.376, 4.826, 8.297], [1.053, 3.416, 12.095], [5.688, 7.621, 11.803], [10.232, 4.298, 12.557], [0.557, 4.575, 9.612], [0.984, 4.418, 8.053], [0.604, 8.999, 14.917], [5.71, 9.087, 15.53], [9.368, 2.627, 7.546], [9.796, 7.944, 12.888], [7.318, 6.586, 5.391], [1.026, 5.926, 5.796], [5.529, 4.662, 5.936], [1.213, 10.324, 19.319], [3.752, 6.754, 21.626], [6.239, 1.507, 23.385], [3.752, 10.253, 21.628], [6.259, 3.316, 19.198], [6.281, 6.754, 21.428], [1.034, 6.75, 21.449], [2.925, 6.4, 18.772], [6.238, 5.005, 23.382], [3.439, 1.5, 23.446], [7.667, 4.912, 19.229], [8.679, 8.501, 23.448], [0.993, 5.0, 23.405], [6.239, 8.51, 23.378], [9.008, 3.247, 21.634], [9.692, 3.186, 18.161], [6.522, 10.299, 19.257], [3.763, 8.398, 18.124], [3.064, 7.581, 16.411], [5.164, 5.078, 19.769], [9.92, 4.736, 16.0], [6.281, 10.261, 21.424], [2.29, 6.751, 23.029], [7.873, 10.024, 17.629], [1.166, 6.896, 19.418], [9.244, 5.165, 17.872], [10.126, 1.498, 21.928], [9.061, 1.318, 17.452], [7.532, 10.252, 23.013], [10.334, 8.589, 19.802], [1.035, 10.252, 21.448], [5.226, 1.358, 16.025], [0.026, 5.075, 19.748], [2.29, 3.249, 23.028], [6.104, 5.829, 15.008], [10.123, 4.998, 21.931], [5.274, 6.779, 17.592], [7.531, 6.751, 23.015], [2.29, 10.251, 23.029], [9.008, 10.249, 21.632], [7.644, 8.47, 19.611], [1.824, 4.154, 17.878], [6.283, 3.25, 21.426], [0.843, 3.128, 19.344], [4.461, 3.313, 18.076], [7.521, 1.626, 18.936], [7.531, 3.248, 23.015], [3.439, 8.501, 23.445], [4.87, 5.003, 21.909], [3.764, 5.117, 17.511], [6.462, 6.684, 19.308], [1.036, 3.245, 21.446], [3.754, 3.252, 21.63], [9.052, 8.504, 18.194], [3.831, 1.37, 17.906], [5.129, 1.49, 19.749], [4.869, 8.505, 21.907], [4.871, 1.503, 21.908], [2.32, 8.616, 19.582], [0.994, 8.502, 23.406], [8.677, 4.998, 23.446], [7.866, 6.866, 17.61], [10.124, 8.501, 21.931], [6.73, 3.548, 17.13], [-0.087, 10.172, 17.664], [2.542, 10.144, 17.683], [0.995, 1.502, 23.406], [8.681, 1.497, 23.447], [5.63, 0.39, 13.618], [9.009, 6.75, 21.636], [3.438, 5.002, 23.444], [5.0, 10.119, 17.986], [9.834, 5.784, 14.215], [7.794, 5.071, 13.124], [7.545, 1.06, 13.709], [5.108, 8.332, 19.773], [6.618, 7.415, 15.985], [3.221, 4.655, 15.68], [7.769, 9.1, 11.649], [-0.089, 6.887, 17.851], [7.806, 1.587, 15.822], [3.33, 10.068, 14.888], [2.622, 1.985, 16.393], [10.312, 1.358, 19.783], [3.339, 7.37, 12.89], [2.37, 7.984, 14.67], [1.368, 3.489, 16.003], [8.533, 4.064, 11.57], [1.445, 10.763, 15.944], [2.282, 1.634, 19.262], [3.208, 5.153, 13.652], [6.49, 3.204, 14.464]]}, "run_times": ["melt and quench of 2 cells with the learned potential PET-MAD, 64 runs (164 atoms): 2,068 to 5,318 s each on 4 vCPUs (AMD EPYC, Intel Xeon).", "r²SCAN relaxation, 128 runs (164 atoms): 130 to 958 s each on 16 vCPUs (AMD EPYC, Intel Xeon).", "HSE06 single point, 4 runs (164 atoms): 495 to 709 s each on 16 vCPUs (AMD EPYC)."]}